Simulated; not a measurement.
{"formula": "Sc2IrPd", "space_group": "P4/mmm", "property": "orbital make-up of the electronic states", "method": {"name": "r²SCAN, with Löwdin's projections of the states", "program": "our DFT code", "known_error": "In our tests on 61 crystals, our DFT code and VASP agreed within 0.05 eV on a centre and 1 point on a share nine times in ten, but another choice of orbitals often changes a share by 10 to 60% of itself, and typically moves a centre by 0.1 eV, or by 0.3 for an early metal's d and 0.7 for a metal's p."}, "notes": ["Our DFT code projects the states on free atoms' orbitals, made orthogonal by Löwdin's method, and our own script averages over energy, so counts and shares are approximate.", "A shell's centre is the mean energy of the middle 80% of its filled states, over all its element's atoms, and its marks are the means around their 10% and 90% points. Its count includes its share of the bonds, so a formally empty shell has one too.", "Energies are from the Fermi level, and states are counted down to −12 eV, or −17 for Sc 3d. A shell may have gaps between its marks, so its centre is a mean and needn't be a level. Weight in a distant band can pull a mark far out, and the centre too.", "Densities of states are of both spins, and are converged to about 5%, except beside narrow peaks and in dips. Those at the Fermi level are averaged over about 0.1 eV, so beside a steep edge they take in its tail.", "The rest of the states lies in shells that aren't named, such as most elements' outer s, or in no orbital, as between the atoms. Most metals' empty p shells aren't projected on, so their neighbours' counts and shares take in part of that weight.", "The d shell of Sc is wide enough to take in part of the neighbours' states, so its weight in the filled states and at the Fermi level can be too high.", "These states are calculated without spin–orbit coupling, which would split Ir 5d."], "structure": {"cell": {"a": 3.181, "c": 6.799}, "sites": [["Sc", "2g", 0, 0, 0.2427], ["Ir", "1c", 0.5, 0.5, 0], ["Pd", "1d", 0.5, 0.5, 0.5]], "relaxed_in": "r²SCAN", "starting_structure": "a calculated one from the Open Quantum Materials Database"}, "values": {"filled_shells": {"Sc 3d": {"electrons_per_atom": 1.8, "centre_eV": -2.94, "lower_mark_eV": -4.8, "upper_mark_eV": -0.6}, "Ir 5d": {"electrons_per_atom": 8.1, "centre_eV": -3.3, "lower_mark_eV": -4.6, "upper_mark_eV": -2.0}, "Pd 4d": {"electrons_per_atom": 9.3, "centre_eV": -3.71, "lower_mark_eV": -4.7, "upper_mark_eV": -2.5}}, "states_at_the_fermi_level_per_eV_per_atom": 0.47, "mean_states_per_eV_per_atom_in_ranges_from_the_fermi_level": {"−1.5 to 0 eV": 0.36, "−0.3 to 0 eV": 0.41, "0 to 0.3 eV": 0.58, "0 to 1.5 eV": 0.96}, "shares_at_the_fermi_level_percent": {"Sc 3d": 45, "Ir 5d": 14, "Pd 4d": 10, "the rest": 30}, "states_at_the_fermi_level_per_eV_per_atom_of_its_element": {"Sc 3d": 0.42, "Ir 5d": 0.27, "Pd 4d": 0.18}}, "ground_state": {"method": "r²SCAN", "program": "our DFT code", "energy_above_hull_meV_per_atom": 17, "magnetic_order": "none"}, "notes_on_the_results": {"notes": ["Within 1.5 eV of the Fermi level the density of states, per eV and atom and averaged over about 0.1 eV, is highest (1.43) at +1.40 eV. Within 1.5 eV of the Fermi level it is lowest (0.23) at −0.60 eV.", "The remaining notes are on the crystal's structure and ground state.", "The crystal lies 17 meV per atom above another structure of this formula, one from the Materials Project in space group Fm-3m."]}, "run_times": {"this_property": ["Our DFT code, r²SCAN single point with density of states (4 atoms, 726 k-points, 4,410-point k-mesh for the density of states): 43 s on 4 vCPUs (Intel Xeon)."]}}